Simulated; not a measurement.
{"material": "amorphous La₀.₉Ti₀.₁O₁.₅₅ on GaN", "family": "amorphous insulators on GaN and silicon carbide", "design": {"channel": "GaN", "host": "La", "guest": "Ti", "share": 0.1, "nitrogen": 0}, "what": "one periodic stack of partly crystallised La₀.₉Ti₀.₁O₁.₅₅ and GaN(0001), with two interfaces", "formula": "Ga120La34Ti4H18N120O68", "method": "Quenched from the melt with the learned potential PET-MAD, and partly relaxed in r²SCAN with the channel's inner planes held. The barriers use this stack's line-up, HSE06 edges for the channel, and dielectric-dependent PBE0 edges for the vibrating glass. The channel is two mirrored halves, whose backs are capped with hydrogen and face each other across a gap.", "check_against_measurements": {"summary": "Barriers for holes were compared with 18 photoemission values from three groups, mostly of simple oxides on GaN. A change of insulator within one group's values was 0.63 eV off, against 1.03 eV for predicting no change, but among the metal oxides alone it was hardly better than predicting no change. Barriers for electrons failed the same check (1.6 eV off, no better than no change), and oxynitrides, the interface's own dipole and the other properties are unchecked.", "properties": {"barrier for holes": {"bar": "missed, with an error in a change of 0.63 eV, where 0.5 was allowed and predicting no change gives 1.03", "least_change_taken_as_resolved": "0.65 eV"}}, "failed": {"barrier for electrons": "an error in a change of 1.63 eV, against a bar of 0.50 and 1.60 for predicting no change"}}, "known_limit": "Against 12 measured cases on GaN and SiC, ten of this method's conduction edges were within about 0.8 eV, as often high as low. MgO's was about 3 eV too low, and that of an oxide of Al and Ti 1.5 eV too high. So a change in the barrier for electrons between insulators was no better than predicting none.", "caveats": ["By our own rule, a cell is partly crystallised if its cations' strongest Bragg peak is over half a perfect crystal's. Glassy ones have 0.15 to 0.4 of it, and some lie between.", "The hybrid's gaps of these glasses can miss those of real films by about 2 eV either way. Silica's is 9.9 eV against a measured 8.9 (Afanas'ev and Stesmans, 2000), and MgO's barriers on GaN are 2.3 eV for holes and 0.1 for electrons, against a measured 1.2 and 2.8 (Supardan and colleagues, 2019)."], "against_photoemission": "This very pair wasn't compared. In the check's La₂O₃ on GaN, the barrier for holes is 0.97 eV below one group's measured value. This design may miss by another amount.", "quench_ps": 13.8, "partly_crystallised": true, "strongest_bragg_peak_of_the_cations": 0.52, "barriers_ev": {"electrons": 1.431, "holes": 0.528}, "r2scan_gap_at_one_k_point_ev": 2.26, "largest_force_left_ev_angstrom": 0.111, "structure_from_learned_potential": {"lattice_angstrom": [[9.567, 5.524, 0.0], [-9.567, 5.524, 0.0], [0.0, 0.0, 47.266]], "sites_fractional": [["Ga", 0.9948, 0.4888, 0.5909], ["Ga", 0.1668, 0.8303, 0.593], ["Ga", 0.996, 0.9951, 0.5949], ["Ga", 0.1636, 0.3267, 0.595], ["Ga", 0.3272, 0.6609, 0.5959], ["Ga", 0.3342, 0.169, 0.5968], ["Ga", 0.5042, 0.5022, 0.5966], ["Ga", 0.6658, 0.8339, 0.594], ["Ga", 0.498, 0.9988, 0.5845], ["Ga", 0.6622, 0.3323, 0.5919], ["Ga", 0.8435, 0.6644, 0.5934], ["Ga", 0.8323, 0.1649, 0.5909], ["N", 0.163, 0.6608, 0.5801], ["N", 0.3322, 0.0019, 0.58], ["N", 0.1656, 0.1613, 0.5814], ["N", 0.3339, 0.4973, 0.5821], ["N", 0.495, 0.8285, 0.5803], ["N", 0.4966, 0.334, 0.5809], ["N", 0.6715, 0.6673, 0.5817], ["N", 0.8317, 0.997, 0.5798], ["N", 0.6646, 0.1665, 0.5783], ["N", 0.8304, 0.4943, 0.5788], ["N", 0.0033, 0.8345, 0.5797], ["N", 0.0015, 0.3271, 0.5784], ["Ga", 0.1668, 0.6661, 0.5387], ["Ga", 0.3306, 0.0009, 0.5379], ["Ga", 0.1664, 0.1659, 0.5397], ["Ga", 0.3334, 0.4991, 0.5399], ["Ga", 0.4993, 0.83, 0.5379], ["Ga", 0.4985, 0.3336, 0.5392], ["Ga", 0.6671, 0.6659, 0.5396], ["Ga", 0.8338, 0.9991, 0.5386], ["Ga", 0.6684, 0.1688, 0.5369], ["Ga", 0.8331, 0.5, 0.5379], ["Ga", 0.0, 0.8339, 0.5386], ["Ga", 0.0014, 0.3328, 0.5378], ["N", 0.0, 0.5, 0.5251], ["N", 0.1667, 0.8333, 0.5251], ["N", 0.0, 0.0, 0.5251], ["N", 0.1667, 0.3333, 0.5251], ["N", 0.3333, 0.6667, 0.5251], ["N", 0.3333, 0.1667, 0.5251], ["N", 0.5, 0.5, 0.5251], ["N", 0.6667, 0.8333, 0.5251], ["N", 0.5, 0.0, 0.5251], ["N", 0.6667, 0.3333, 0.5251], ["N", 0.8333, 0.6667, 0.5251], ["N", 0.8333, 0.1667, 0.5251], ["Ga", 0.0, 0.5, 0.4837], ["Ga", 0.1667, 0.8333, 0.4837], ["Ga", 0.0, 0.0, 0.4837], ["Ga", 0.1667, 0.3333, 0.4837], ["Ga", 0.3333, 0.6667, 0.4837], ["Ga", 0.3333, 0.1667, 0.4837], ["Ga", 0.5, 0.5, 0.4837], ["Ga", 0.6667, 0.8333, 0.4837], ["Ga", 0.5, 0.0, 0.4837], ["Ga", 0.6667, 0.3333, 0.4837], ["Ga", 0.8333, 0.6667, 0.4837], ["Ga", 0.8333, 0.1667, 0.4837], ["N", 0.1667, 0.6667, 0.4702], ["N", 0.3333, 1.0, 0.4702], ["N", 0.1667, 0.1667, 0.4702], ["N", 0.3333, 0.5, 0.4702], ["N", 0.5, 0.8333, 0.4702], ["N", 0.5, 0.3333, 0.4702], ["N", 0.6667, 0.6667, 0.4702], ["N", 0.8333, 1.0, 0.4702], ["N", 0.6667, 0.1667, 0.4702], ["N", 0.8333, 0.5, 0.4702], ["N", 0.0, 0.8333, 0.4702], ["N", 1.0, 0.3333, 0.4702], ["Ga", 0.1667, 0.6667, 0.4288], ["Ga", 0.3333, 1.0, 0.4288], ["Ga", 0.1667, 0.1667, 0.4288], ["Ga", 0.3333, 0.5, 0.4288], ["Ga", 0.5, 0.8333, 0.4288], ["Ga", 0.5, 0.3333, 0.4288], ["Ga", 0.6667, 0.6667, 0.4288], ["Ga", 0.8333, 1.0, 0.4288], ["Ga", 0.6667, 0.1667, 0.4288], ["Ga", 0.8333, 0.5, 0.4288], ["Ga", 0.0, 0.8333, 0.4288], ["Ga", 1.0, 0.3333, 0.4288], ["N", 0.0, 0.5, 0.4152], ["N", 0.1667, 0.8333, 0.4152], ["N", 0.0, 0.0, 0.4152], ["N", 0.1667, 0.3333, 0.4152], ["N", 0.3333, 0.6667, 0.4152], ["N", 0.3333, 0.1667, 0.4152], ["N", 0.5, 0.5, 0.4152], ["N", 0.6667, 0.8333, 0.4152], ["N", 0.5, 0.0, 0.4152], ["N", 0.6667, 0.3333, 0.4152], ["N", 0.8333, 0.6667, 0.4152], ["N", 0.8333, 0.1667, 0.4152], ["Ga", 0.0, 0.5, 0.3738], ["Ga", 0.1667, 0.8333, 0.3738], ["Ga", 0.0, 0.0, 0.3738], ["Ga", 0.1667, 0.3333, 0.3738], ["Ga", 0.3333, 0.6667, 0.3738], ["Ga", 0.3333, 0.1667, 0.3738], ["Ga", 0.5, 0.5, 0.3738], ["Ga", 0.6667, 0.8333, 0.3738], ["Ga", 0.5, 0.0, 0.3738], ["Ga", 0.6667, 0.3333, 0.3738], ["Ga", 0.8333, 0.6667, 0.3738], ["Ga", 0.8333, 0.1667, 0.3738], ["N", 0.1667, 0.6667, 0.3603], ["N", 0.3333, 1.0, 0.3603], ["N", 0.1667, 0.1667, 0.3603], ["N", 0.3333, 0.5, 0.3603], ["N", 0.5, 0.8333, 0.3603], ["N", 0.5, 0.3333, 0.3603], ["N", 0.6667, 0.6667, 0.3603], ["N", 0.8333, 1.0, 0.3603], ["N", 0.6667, 0.1667, 0.3603], ["N", 0.8333, 0.5, 0.3603], ["N", 0.0, 0.8333, 0.3603], ["N", 1.0, 0.3333, 0.3603], ["H", 0.3333, 1.0, 0.3387], ["H", 0.1667, 0.1667, 0.3387], ["H", 0.3333, 0.5, 0.3387], ["H", 0.5, 0.8333, 0.3387], ["H", 0.6667, 0.6667, 0.3387], ["H", 0.6667, 0.1667, 0.3387], ["H", 0.8333, 0.5, 0.3387], ["H", 0.0, 0.8333, 0.3387], ["H", 1.0, 0.3333, 0.3387], ["Ga", 0.9917, 0.489, 0.9982], ["Ga", 0.1653, 0.8284, 0.9976], ["Ga", 0.9995, 0.9969, 0.9995], ["Ga", 0.1639, 0.3293, 0.0002], ["Ga", 0.3317, 0.6645, 0.9961], ["Ga", 0.3306, 0.1654, 0.0001], ["Ga", 0.5058, 0.5017, 0.9981], ["Ga", 0.6619, 0.8332, 0.9991], ["Ga", 0.5044, 0.0079, 0.9986], ["Ga", 0.6696, 0.3369, 0.0096], ["Ga", 0.8349, 0.6691, 0.0004], ["Ga", 0.834, 0.167, 0.0104], ["N", 0.1621, 0.6587, 0.0113], ["N", 0.3328, 0.998, 0.0123], ["N", 0.1644, 0.1638, 0.0139], ["N", 0.3353, 0.4989, 0.0117], ["N", 0.4958, 0.8352, 0.0123], ["N", 0.4997, 0.3327, 0.014], ["N", 0.6672, 0.669, 0.0132], ["N", 0.8318, 0.9978, 0.014], ["N", 0.6677, 0.1688, 0.0161], ["N", 0.8356, 0.5033, 0.015], ["N", 0.0024, 0.8337, 0.0135], ["N", 0.001, 0.3335, 0.0154], ["Ga", 0.1672, 0.6664, 0.0534], ["Ga", 0.3325, 0.9989, 0.0541], ["Ga", 0.166, 0.1661, 0.0549], ["Ga", 0.3342, 0.5011, 0.0538], ["Ga", 0.4986, 0.8327, 0.0539], ["Ga", 0.4971, 0.3336, 0.0559], ["Ga", 0.6665, 0.6666, 0.0546], ["Ga", 0.8334, 0.9964, 0.056], ["Ga", 0.6643, 0.1647, 0.0578], ["Ga", 0.8367, 0.5033, 0.0563], ["Ga", 0.0014, 0.8337, 0.0546], ["Ga", 0.0032, 0.3366, 0.0565], ["N", 0.0, 0.5, 0.0685], ["N", 0.1667, 0.8333, 0.0685], ["N", 0.0, 0.0, 0.0685], ["N", 0.1667, 0.3333, 0.0685], ["N", 0.3333, 0.6667, 0.0685], ["N", 0.3333, 0.1667, 0.0685], ["N", 0.5, 0.5, 0.0685], ["N", 0.6667, 0.8333, 0.0685], ["N", 0.5, 0.0, 0.0685], ["N", 0.6667, 0.3333, 0.0685], ["N", 0.8333, 0.6667, 0.0685], ["N", 0.8333, 0.1667, 0.0685], ["Ga", 0.0, 0.5, 0.1099], ["Ga", 0.1667, 0.8333, 0.1099], ["Ga", 0.0, 0.0, 0.1099], ["Ga", 0.1667, 0.3333, 0.1099], ["Ga", 0.3333, 0.6667, 0.1099], ["Ga", 0.3333, 0.1667, 0.1099], ["Ga", 0.5, 0.5, 0.1099], ["Ga", 0.6667, 0.8333, 0.1099], ["Ga", 0.5, 0.0, 0.1099], ["Ga", 0.6667, 0.3333, 0.1099], ["Ga", 0.8333, 0.6667, 0.1099], ["Ga", 0.8333, 0.1667, 0.1099], ["N", 0.1667, 0.6667, 0.1234], ["N", 0.3333, 1.0, 0.1234], ["N", 0.1667, 0.1667, 0.1234], ["N", 0.3333, 0.5, 0.1234], ["N", 0.5, 0.8333, 0.1234], ["N", 0.5, 0.3333, 0.1234], ["N", 0.6667, 0.6667, 0.1234], ["N", 0.8333, 1.0, 0.1234], ["N", 0.6667, 0.1667, 0.1234], ["N", 0.8333, 0.5, 0.1234], ["N", 0.0, 0.8333, 0.1234], ["N", 1.0, 0.3333, 0.1234], ["Ga", 0.1667, 0.6667, 0.1648], ["Ga", 0.3333, 1.0, 0.1648], ["Ga", 0.1667, 0.1667, 0.1648], ["Ga", 0.3333, 0.5, 0.1648], ["Ga", 0.5, 0.8333, 0.1648], ["Ga", 0.5, 0.3333, 0.1648], ["Ga", 0.6667, 0.6667, 0.1648], ["Ga", 0.8333, 1.0, 0.1648], ["Ga", 0.6667, 0.1667, 0.1648], ["Ga", 0.8333, 0.5, 0.1648], ["Ga", 0.0, 0.8333, 0.1648], ["Ga", 1.0, 0.3333, 0.1648], ["N", 0.0, 0.5, 0.1784], ["N", 0.1667, 0.8333, 0.1784], ["N", 0.0, 0.0, 0.1784], ["N", 0.1667, 0.3333, 0.1784], ["N", 0.3333, 0.6667, 0.1784], ["N", 0.3333, 0.1667, 0.1784], ["N", 0.5, 0.5, 0.1784], ["N", 0.6667, 0.8333, 0.1784], ["N", 0.5, 0.0, 0.1784], ["N", 0.6667, 0.3333, 0.1784], ["N", 0.8333, 0.6667, 0.1784], ["N", 0.8333, 0.1667, 0.1784], ["Ga", 0.0, 0.5, 0.2198], ["Ga", 0.1667, 0.8333, 0.2198], ["Ga", 0.0, 0.0, 0.2198], ["Ga", 0.1667, 0.3333, 0.2198], ["Ga", 0.3333, 0.6667, 0.2198], ["Ga", 0.3333, 0.1667, 0.2198], ["Ga", 0.5, 0.5, 0.2198], ["Ga", 0.6667, 0.8333, 0.2198], ["Ga", 0.5, 0.0, 0.2198], ["Ga", 0.6667, 0.3333, 0.2198], ["Ga", 0.8333, 0.6667, 0.2198], ["Ga", 0.8333, 0.1667, 0.2198], ["N", 0.1667, 0.6667, 0.2333], ["N", 0.3333, 1.0, 0.2333], ["N", 0.1667, 0.1667, 0.2333], ["N", 0.3333, 0.5, 0.2333], ["N", 0.5, 0.8333, 0.2333], ["N", 0.5, 0.3333, 0.2333], ["N", 0.6667, 0.6667, 0.2333], ["N", 0.8333, 1.0, 0.2333], ["N", 0.6667, 0.1667, 0.2333], ["N", 0.8333, 0.5, 0.2333], ["N", 0.0, 0.8333, 0.2333], ["N", 1.0, 0.3333, 0.2333], ["H", 0.3333, 1.0, 0.2549], ["H", 0.1667, 0.1667, 0.2549], ["H", 0.3333, 0.5, 0.2549], ["H", 0.5, 0.8333, 0.2549], ["H", 0.6667, 0.6667, 0.2549], ["H", 0.6667, 0.1667, 0.2549], ["H", 0.8333, 0.5, 0.2549], ["H", 0.0, 0.8333, 0.2549], ["H", 1.0, 0.3333, 0.2549], ["O", 0.4678, 0.6157, 0.899], ["O", 0.7436, 0.4569, 0.7773], ["O", 0.8511, 0.4614, 0.6766], ["O", 0.5242, 0.5589, 0.771], ["O", 0.9162, 0.5137, 0.8376], ["O", 0.9248, 0.7305, 0.7552], ["O", 0.4644, 0.1878, 0.7936], ["O", 0.9769, 0.9823, 0.6344], ["Ti", 0.3869, 0.2584, 0.821], ["La", 0.3985, 0.0172, 0.8659], ["O", 0.8084, 0.1681, 0.629], ["La", 0.3032, 0.4868, 0.793], ["Ti", 0.0839, 0.4234, 0.725], ["O", 0.7675, 0.9634, 0.9084], ["O", 0.3434, 0.1687, 0.6359], ["La", 0.5322, 0.7033, 0.7269], ["La", 0.7269, 0.9573, 0.8585], ["O", 0.0564, 0.0701, 0.6946], ["La", 0.3275, 0.4454, 0.9351], ["O", 0.9828, 0.9926, 0.9605], ["O", 0.4102, 0.3248, 0.9047], ["La", 0.1731, 0.0076, 0.9313], ["O", 0.0979, 0.4027, 0.6872], ["O", 0.986, 0.7858, 0.812], ["La", 0.5146, 0.8903, 0.6626], ["La", 0.7363, 0.7097, 0.6551], ["O", 0.0216, 0.0388, 0.7642], ["La", 0.69, 0.271, 0.8131], ["O", 0.1172, 0.4296, 0.8702], ["La", 0.5005, 0.8804, 0.9322], ["La", 0.744, 0.7228, 0.7941], ["O", 0.7098, 0.6515, 0.705], ["La", 0.7504, 0.748, 0.9292], ["O", 0.2897, 0.2704, 0.7859], ["O", 0.1886, 0.8333, 0.6313], ["La", 0.5407, 0.2771, 0.9356], ["O", 0.5244, 0.4902, 0.9596], ["La", 0.1479, 0.2216, 0.8658], ["La", 0.3283, 0.6645, 0.8655], ["O", 0.3863, 0.0032, 0.6843], ["La", 0.1923, 0.211, 0.7309], ["O", 0.3831, 0.6979, 0.6909], ["O", 0.7466, 0.5286, 0.9055], ["La", 0.1738, 0.9847, 0.7879], ["O", 0.7092, 0.1297, 0.777], ["La", 0.9214, 0.1399, 0.9393], ["La", 0.907, 0.1189, 0.7925], ["La", 0.1649, 0.9826, 0.6609], ["O", 0.3901, 0.3396, 0.7019], ["O", 0.4883, 0.8959, 0.7404], ["La", 0.8317, 0.5387, 0.7208], ["O", 0.6512, 0.8386, 0.6327], ["O", 0.3382, 0.1851, 0.9617], ["O", 0.2554, 0.1016, 0.8377], ["O", 0.5595, 0.0698, 0.9622], ["O", 0.9283, 0.4326, 0.9619], ["O", 0.9661, 0.4447, 0.6291], ["La", 0.9518, 0.1489, 0.6615], ["O", 0.4106, 0.0593, 0.9132], ["O", 0.1274, 0.3137, 0.9625], ["O", 0.54, 0.3039, 0.8442], ["O", 0.7375, 0.7181, 0.8509], ["La", 0.0067, 0.6147, 0.7868], ["La", 0.5159, 0.3416, 0.7556], ["O", 0.3896, 0.6889, 0.8189], ["La", 0.9775, 0.6147, 0.9331], ["O", 0.9577, 0.247, 0.7366], ["O", 0.5236, 0.5187, 0.6362], ["O", 0.653, 0.3175, 0.6316], ["Ti", 0.9833, 0.3949, 0.8433], ["La", 0.507, 0.9031, 0.7917], ["O", 0.6334, 0.2934, 0.7222], ["O", 0.9706, 0.0792, 0.8388], ["O", 0.2733, 0.0575, 0.7415], ["La", 0.3227, 0.4776, 0.6622], ["O", 0.7218, 0.8461, 0.7551], ["La", 0.8967, 0.8797, 0.7248], ["O", 0.9801, 0.8159, 0.9076], ["Ti", 0.7978, 0.3208, 0.6493], ["O", 0.7147, 0.9083, 0.8098], ["O", 0.0505, 0.5618, 0.7366], ["O", 0.1551, 0.8187, 0.9585], ["La", 0.0825, 0.6309, 0.6582], ["O", 0.7092, 0.1774, 0.6764], ["O", 0.8341, 0.2269, 0.8475], ["O", 0.1487, 0.3085, 0.6341], ["La", 0.265, 0.8526, 0.7259], ["O", 0.2475, 0.4621, 0.7422], ["O", 0.6977, 0.9153, 0.6953], ["La", 0.5692, 0.4998, 0.8731], ["O", 0.3569, 0.3992, 0.8374], ["O", 0.8807, 0.6653, 0.6314], ["La", 0.6946, 0.107, 0.7261], ["O", 0.3441, 0.6644, 0.957], ["O", 0.0548, 0.7776, 0.6932], ["La", 0.5073, 0.2467, 0.6761], ["O", 0.234, 0.813, 0.7775], ["O", 0.2008, 0.7863, 0.8668], ["O", 0.0936, 0.1676, 0.911], ["O", 0.319, 0.6591, 0.6348], ["O", 0.669, 0.8544, 0.9609], ["O", 0.0466, 0.3931, 0.8072], ["La", 0.9586, 0.7349, 0.8603], ["O", 0.8435, 0.6613, 0.9621], ["O", 0.5553, 0.0355, 0.8317], ["O", 0.4965, 0.8823, 0.8819]]}, "structure_after_r2scan": {"lattice_angstrom": [[9.567, 5.524, 0.0], [-9.567, 5.524, 0.0], [0.0, 0.0, 47.266]], "sites_fractional": [["Ga", 0.9958, 0.4907, 0.5907], ["Ga", 0.1671, 0.8314, 0.5923], ["Ga", 0.9981, 0.998, 0.5953], ["Ga", 0.166, 0.3294, 0.5952], ["Ga", 0.3277, 0.6628, 0.5964], ["Ga", 0.3368, 0.1714, 0.5967], ["Ga", 0.5077, 0.5049, 0.5954], ["Ga", 0.6679, 0.8361, 0.5929], ["Ga", 0.4987, 0.9999, 0.5851], ["Ga", 0.6638, 0.3349, 0.5925], ["Ga", 0.8426, 0.6667, 0.5943], ["Ga", 0.8338, 0.1659, 0.5924], ["N", 0.1639, 0.6619, 0.5797], ["N", 0.3334, 0.0036, 0.5797], ["N", 0.1679, 0.1635, 0.5812], ["N", 0.3358, 0.4999, 0.5817], ["N", 0.4955, 0.8298, 0.58], ["N", 0.499, 0.3354, 0.5804], ["N", 0.6736, 0.6703, 0.5806], ["N", 0.8344, 0.0005, 0.5796], ["N", 0.6664, 0.1682, 0.579], ["N", 0.8313, 0.497, 0.579], ["N", 0.003, 0.8359, 0.5797], ["N", 0.0019, 0.3279, 0.5786], ["Ga", 0.1669, 0.666, 0.5388], ["Ga", 0.331, 0.0013, 0.5381], ["Ga", 0.1666, 0.1662, 0.5399], ["Ga", 0.3335, 0.4994, 0.5401], ["Ga", 0.4989, 0.8301, 0.5381], ["Ga", 0.4989, 0.3337, 0.5392], ["Ga", 0.6677, 0.6664, 0.5394], ["Ga", 0.8345, 0.0001, 0.5388], ["Ga", 0.6688, 0.169, 0.5376], ["Ga", 0.8331, 0.5005, 0.5383], ["Ga", 0.9996, 0.834, 0.5389], ["Ga", 0.0014, 0.3326, 0.5382], ["N", 0.0, 0.5, 0.5251], ["N", 0.1667, 0.8333, 0.5251], ["N", 0.0, 0.0, 0.5251], ["N", 0.1667, 0.3333, 0.5251], ["N", 0.3333, 0.6667, 0.5251], ["N", 0.3333, 0.1667, 0.5251], ["N", 0.5, 0.5, 0.5251], ["N", 0.6667, 0.8333, 0.5251], ["N", 0.5, 0.0, 0.5251], ["N", 0.6667, 0.3333, 0.5251], ["N", 0.8333, 0.6667, 0.5251], ["N", 0.8333, 0.1667, 0.5251], ["Ga", 0.0, 0.5, 0.4837], ["Ga", 0.1667, 0.8333, 0.4837], ["Ga", 0.0, 0.0, 0.4837], ["Ga", 0.1667, 0.3333, 0.4837], ["Ga", 0.3333, 0.6667, 0.4837], ["Ga", 0.3333, 0.1667, 0.4837], ["Ga", 0.5, 0.5, 0.4837], ["Ga", 0.6667, 0.8333, 0.4837], ["Ga", 0.5, 0.0, 0.4837], ["Ga", 0.6667, 0.3333, 0.4837], ["Ga", 0.8333, 0.6667, 0.4837], ["Ga", 0.8333, 0.1667, 0.4837], ["N", 0.1667, 0.6667, 0.4702], ["N", 0.3333, 1.0, 0.4702], ["N", 0.1667, 0.1667, 0.4702], ["N", 0.3333, 0.5, 0.4702], ["N", 0.5, 0.8333, 0.4702], ["N", 0.5, 0.3333, 0.4702], ["N", 0.6667, 0.6667, 0.4702], ["N", 0.8333, 1.0, 0.4702], ["N", 0.6667, 0.1667, 0.4702], ["N", 0.8333, 0.5, 0.4702], ["N", 0.0, 0.8333, 0.4702], ["N", 1.0, 0.3333, 0.4702], ["Ga", 0.1667, 0.6667, 0.4288], ["Ga", 0.3333, 1.0, 0.4288], ["Ga", 0.1667, 0.1667, 0.4288], ["Ga", 0.3333, 0.5, 0.4288], ["Ga", 0.5, 0.8333, 0.4288], ["Ga", 0.5, 0.3333, 0.4288], ["Ga", 0.6667, 0.6667, 0.4288], ["Ga", 0.8333, 1.0, 0.4288], ["Ga", 0.6667, 0.1667, 0.4288], ["Ga", 0.8333, 0.5, 0.4288], ["Ga", 0.0, 0.8333, 0.4288], ["Ga", 1.0, 0.3333, 0.4288], ["N", 0.0, 0.5, 0.4152], ["N", 0.1667, 0.8333, 0.4152], ["N", 0.0, 0.0, 0.4152], ["N", 0.1667, 0.3333, 0.4152], ["N", 0.3333, 0.6667, 0.4152], ["N", 0.3333, 0.1667, 0.4152], ["N", 0.5, 0.5, 0.4152], ["N", 0.6667, 0.8333, 0.4152], ["N", 0.5, 0.0, 0.4152], ["N", 0.6667, 0.3333, 0.4152], ["N", 0.8333, 0.6667, 0.4152], ["N", 0.8333, 0.1667, 0.4152], ["Ga", 0.0, 0.5, 0.3738], ["Ga", 0.1667, 0.8333, 0.3738], ["Ga", 0.0, 0.0, 0.3738], ["Ga", 0.1667, 0.3333, 0.3738], ["Ga", 0.3333, 0.6667, 0.3738], ["Ga", 0.3333, 0.1667, 0.3738], ["Ga", 0.5, 0.5, 0.3738], ["Ga", 0.6667, 0.8333, 0.3738], ["Ga", 0.5, 0.0, 0.3738], ["Ga", 0.6667, 0.3333, 0.3738], ["Ga", 0.8333, 0.6667, 0.3738], ["Ga", 0.8333, 0.1667, 0.3738], ["N", 0.1667, 0.6667, 0.3603], ["N", 0.3333, 1.0, 0.3603], ["N", 0.1667, 0.1667, 0.3603], ["N", 0.3333, 0.5, 0.3603], ["N", 0.5, 0.8333, 0.3603], ["N", 0.5, 0.3333, 0.3603], ["N", 0.6667, 0.6667, 0.3603], ["N", 0.8333, 1.0, 0.3603], ["N", 0.6667, 0.1667, 0.3603], ["N", 0.8333, 0.5, 0.3603], ["N", 0.0, 0.8333, 0.3603], ["N", 1.0, 0.3333, 0.3603], ["H", 0.3333, 1.0, 0.3387], ["H", 0.1667, 0.1667, 0.3387], ["H", 0.3333, 0.5, 0.3387], ["H", 0.5, 0.8333, 0.3387], ["H", 0.6667, 0.6667, 0.3387], ["H", 0.6667, 0.1667, 0.3387], ["H", 0.8333, 0.5, 0.3387], ["H", 0.0, 0.8333, 0.3387], ["H", 1.0, 0.3333, 0.3387], ["Ga", 0.9923, 0.4894, 0.9981], ["Ga", 0.1644, 0.8289, 0.9972], ["Ga", 0.0006, 0.9989, 0.9995], ["Ga", 0.1676, 0.3334, 0.9999], ["Ga", 0.3338, 0.6685, 0.996], ["Ga", 0.3307, 0.1659, 0.9998], ["Ga", 0.5049, 0.5027, 0.9983], ["Ga", 0.6627, 0.8351, 0.9995], ["Ga", 0.5047, 0.01, 0.9988], ["Ga", 0.6715, 0.3375, 0.008], ["Ga", 0.8342, 0.6711, 0.0004], ["Ga", 0.8337, 0.1681, 0.0096], ["N", 0.1625, 0.6598, 0.0113], ["N", 0.3323, 0.9983, 0.0125], ["N", 0.1655, 0.1665, 0.0139], ["N", 0.3368, 0.5026, 0.0122], ["N", 0.497, 0.8379, 0.0126], ["N", 0.5012, 0.3336, 0.0137], ["N", 0.6665, 0.6701, 0.0135], ["N", 0.833, 0.9997, 0.0142], ["N", 0.6685, 0.17, 0.0165], ["N", 0.8361, 0.505, 0.0148], ["N", 0.0026, 0.8352, 0.0136], ["N", 0.0018, 0.3338, 0.0152], ["Ga", 0.1671, 0.6664, 0.0532], ["Ga", 0.3323, 0.9988, 0.0539], ["Ga", 0.1662, 0.1666, 0.0547], ["Ga", 0.3343, 0.5017, 0.0536], ["Ga", 0.4985, 0.8331, 0.0538], ["Ga", 0.4977, 0.3336, 0.0554], ["Ga", 0.6663, 0.6668, 0.0544], ["Ga", 0.8335, 0.997, 0.0557], ["Ga", 0.6645, 0.1652, 0.0575], ["Ga", 0.8362, 0.5031, 0.0558], ["Ga", 0.0015, 0.8339, 0.0544], ["Ga", 0.0032, 0.3363, 0.0561], ["N", 0.0, 0.5, 0.0685], ["N", 0.1667, 0.8333, 0.0685], ["N", 0.0, 0.0, 0.0685], ["N", 0.1667, 0.3333, 0.0685], ["N", 0.3333, 0.6667, 0.0685], ["N", 0.3333, 0.1667, 0.0685], ["N", 0.5, 0.5, 0.0685], ["N", 0.6667, 0.8333, 0.0685], ["N", 0.5, 0.0, 0.0685], ["N", 0.6667, 0.3333, 0.0685], ["N", 0.8333, 0.6667, 0.0685], ["N", 0.8333, 0.1667, 0.0685], ["Ga", 0.0, 0.5, 0.1099], ["Ga", 0.1667, 0.8333, 0.1099], ["Ga", 0.0, 0.0, 0.1099], ["Ga", 0.1667, 0.3333, 0.1099], ["Ga", 0.3333, 0.6667, 0.1099], ["Ga", 0.3333, 0.1667, 0.1099], ["Ga", 0.5, 0.5, 0.1099], ["Ga", 0.6667, 0.8333, 0.1099], ["Ga", 0.5, 0.0, 0.1099], ["Ga", 0.6667, 0.3333, 0.1099], ["Ga", 0.8333, 0.6667, 0.1099], ["Ga", 0.8333, 0.1667, 0.1099], ["N", 0.1667, 0.6667, 0.1234], ["N", 0.3333, 1.0, 0.1234], ["N", 0.1667, 0.1667, 0.1234], ["N", 0.3333, 0.5, 0.1234], ["N", 0.5, 0.8333, 0.1234], ["N", 0.5, 0.3333, 0.1234], ["N", 0.6667, 0.6667, 0.1234], ["N", 0.8333, 1.0, 0.1234], ["N", 0.6667, 0.1667, 0.1234], ["N", 0.8333, 0.5, 0.1234], ["N", 0.0, 0.8333, 0.1234], ["N", 1.0, 0.3333, 0.1234], ["Ga", 0.1667, 0.6667, 0.1648], ["Ga", 0.3333, 1.0, 0.1648], ["Ga", 0.1667, 0.1667, 0.1648], ["Ga", 0.3333, 0.5, 0.1648], ["Ga", 0.5, 0.8333, 0.1648], ["Ga", 0.5, 0.3333, 0.1648], ["Ga", 0.6667, 0.6667, 0.1648], ["Ga", 0.8333, 1.0, 0.1648], ["Ga", 0.6667, 0.1667, 0.1648], ["Ga", 0.8333, 0.5, 0.1648], ["Ga", 0.0, 0.8333, 0.1648], ["Ga", 1.0, 0.3333, 0.1648], ["N", 0.0, 0.5, 0.1784], ["N", 0.1667, 0.8333, 0.1784], ["N", 0.0, 0.0, 0.1784], ["N", 0.1667, 0.3333, 0.1784], ["N", 0.3333, 0.6667, 0.1784], ["N", 0.3333, 0.1667, 0.1784], ["N", 0.5, 0.5, 0.1784], ["N", 0.6667, 0.8333, 0.1784], ["N", 0.5, 0.0, 0.1784], ["N", 0.6667, 0.3333, 0.1784], ["N", 0.8333, 0.6667, 0.1784], ["N", 0.8333, 0.1667, 0.1784], ["Ga", 0.0, 0.5, 0.2198], ["Ga", 0.1667, 0.8333, 0.2198], ["Ga", 0.0, 0.0, 0.2198], ["Ga", 0.1667, 0.3333, 0.2198], ["Ga", 0.3333, 0.6667, 0.2198], ["Ga", 0.3333, 0.1667, 0.2198], ["Ga", 0.5, 0.5, 0.2198], ["Ga", 0.6667, 0.8333, 0.2198], ["Ga", 0.5, 0.0, 0.2198], ["Ga", 0.6667, 0.3333, 0.2198], ["Ga", 0.8333, 0.6667, 0.2198], ["Ga", 0.8333, 0.1667, 0.2198], ["N", 0.1667, 0.6667, 0.2333], ["N", 0.3333, 1.0, 0.2333], ["N", 0.1667, 0.1667, 0.2333], ["N", 0.3333, 0.5, 0.2333], ["N", 0.5, 0.8333, 0.2333], ["N", 0.5, 0.3333, 0.2333], ["N", 0.6667, 0.6667, 0.2333], ["N", 0.8333, 1.0, 0.2333], ["N", 0.6667, 0.1667, 0.2333], ["N", 0.8333, 0.5, 0.2333], ["N", 0.0, 0.8333, 0.2333], ["N", 1.0, 0.3333, 0.2333], ["H", 0.3333, 1.0, 0.2549], ["H", 0.1667, 0.1667, 0.2549], ["H", 0.3333, 0.5, 0.2549], ["H", 0.5, 0.8333, 0.2549], ["H", 0.6667, 0.6667, 0.2549], ["H", 0.6667, 0.1667, 0.2549], ["H", 0.8333, 0.5, 0.2549], ["H", 0.0, 0.8333, 0.2549], ["H", 1.0, 0.3333, 0.2549], ["O", 0.5055, 0.6485, 0.9011], ["O", 0.7706, 0.4826, 0.7799], ["O", 0.8656, 0.4618, 0.6775], ["O", 0.5497, 0.575, 0.772], ["O", 0.9574, 0.5451, 0.838], ["O", 0.955, 0.7553, 0.7549], ["O", 0.4902, 0.2067, 0.7953], ["O", 0.9833, 0.9911, 0.6346], ["Ti", 0.4118, 0.2805, 0.8218], ["La", 0.4227, 0.0432, 0.8651], ["O", 0.81, 0.167, 0.6306], ["La", 0.328, 0.5057, 0.7937], ["Ti", 0.1147, 0.4541, 0.7254], ["O", 0.7693, 0.9835, 0.91], ["O", 0.3528, 0.1735, 0.6354], ["La", 0.552, 0.707, 0.729], ["La", 0.7523, 0.0056, 0.8589], ["O", 0.0937, 0.0964, 0.6946], ["La", 0.3357, 0.4688, 0.9335], ["O", 0.9861, 0.9979, 0.9609], ["O", 0.4065, 0.338, 0.9031], ["La", 0.173, 0.0075, 0.9311], ["O", 0.1413, 0.4626, 0.6877], ["O", 0.0158, 0.8171, 0.8111], ["La", 0.5612, 0.9246, 0.6643], ["La", 0.7343, 0.722, 0.6569], ["O", 0.0518, 0.0657, 0.7639], ["La", 0.719, 0.2973, 0.8145], ["O", 0.1515, 0.4599, 0.8719], ["La", 0.5111, 0.8975, 0.9317], ["La", 0.7683, 0.7395, 0.7952], ["O", 0.7381, 0.6801, 0.7078], ["La", 0.7494, 0.7626, 0.9288], ["O", 0.3151, 0.2904, 0.7869], ["O", 0.1883, 0.834, 0.6302], ["La", 0.5391, 0.289, 0.9351], ["O", 0.5176, 0.4906, 0.9599], ["La", 0.1785, 0.2484, 0.8674], ["La", 0.3606, 0.6932, 0.8638], ["O", 0.3927, 0.0068, 0.683], ["La", 0.2234, 0.2404, 0.7309], ["O", 0.503, 0.7073, 0.6823], ["O", 0.7316, 0.5026, 0.9101], ["La", 0.2057, 0.0135, 0.7881], ["O", 0.7396, 0.156, 0.7773], ["La", 0.9319, 0.1537, 0.9399], ["La", 0.9343, 0.1367, 0.793], ["La", 0.1724, 0.9853, 0.66], ["O", 0.4184, 0.3674, 0.7019], ["O", 0.5117, 0.9135, 0.735], ["La", 0.8583, 0.5648, 0.7204], ["O", 0.6594, 0.8511, 0.631], ["O", 0.3326, 0.1806, 0.9618], ["O", 0.2762, 0.1244, 0.8383], ["O", 0.5627, 0.079, 0.9629], ["O", 0.9203, 0.4255, 0.9626], ["O", 0.9675, 0.4467, 0.6285], ["La", 0.9673, 0.1581, 0.6631], ["O", 0.412, 0.0688, 0.9128], ["O", 0.1408, 0.3327, 0.9622], ["O", 0.5613, 0.3173, 0.8461], ["O", 0.7618, 0.7035, 0.8472], ["La", 0.0364, 0.6423, 0.7867], ["La", 0.5446, 0.359, 0.7569], ["O", 0.4181, 0.7145, 0.8173], ["La", 0.959, 0.6081, 0.9333], ["O", 0.9908, 0.2713, 0.7333], ["O", 0.5358, 0.5251, 0.6341], ["O", 0.6599, 0.3261, 0.632], ["Ti", 0.0151, 0.4205, 0.845], ["La", 0.5408, 0.9272, 0.7904], ["O", 0.6612, 0.3148, 0.723], ["O", 0.9957, 0.1145, 0.8402], ["O", 0.3127, 0.0932, 0.7416], ["La", 0.3447, 0.4863, 0.6608], ["O", 0.7412, 0.8749, 0.7559], ["La", 0.9199, 0.9089, 0.7252], ["O", 0.9751, 0.8097, 0.9074], ["Ti", 0.8033, 0.326, 0.6495], ["O", 0.7422, 0.93, 0.8121], ["O", 0.0728, 0.583, 0.7384], ["O", 0.1495, 0.8169, 0.9586], ["La", 0.0928, 0.6338, 0.6577], ["O", 0.7016, 0.1818, 0.6767], ["O", 0.8564, 0.2618, 0.8521], ["O", 0.1565, 0.3145, 0.6337], ["La", 0.2842, 0.8813, 0.7262], ["O", 0.2798, 0.4951, 0.7424], ["O", 0.7735, 0.9757, 0.692], ["La", 0.5905, 0.5141, 0.8734], ["O", 0.3887, 0.4257, 0.8379], ["O", 0.8741, 0.6696, 0.6322], ["La", 0.7264, 0.1337, 0.7266], ["O", 0.3523, 0.6775, 0.9572], ["O", 0.0706, 0.7858, 0.6932], ["La", 0.5158, 0.2516, 0.6772], ["O", 0.265, 0.8423, 0.7771], ["O", 0.2323, 0.8124, 0.8637], ["O", 0.0948, 0.1685, 0.9106], ["O", 0.3131, 0.6569, 0.6348], ["O", 0.6711, 0.8608, 0.9616], ["O", 0.0726, 0.4075, 0.809], ["La", 0.9935, 0.764, 0.8582], ["O", 0.8341, 0.6647, 0.9623], ["O", 0.5886, 0.0579, 0.8318], ["O", 0.5165, 0.9069, 0.8819]]}, "definitions": "The barrier for holes is the channel's valence edge less the insulator's, and that for electrons is the insulator's conduction edge less the channel's. By our own rule, the glass's valence edge passes over one filled level for every 20 anions, which in oxides usually puts it 0.2 to 0.7 eV under the highest, and with nitrogen can put it further. Its conduction edge passes over up to as many empty levels that are spread over fewer than ten atoms.", "run_times": ["r²SCAN and HSE06 on the channel's crystal (4 atoms): 11 s on 16 vCPUs (Intel Xeon).", "melt, quench and vibrations of the glass with PET-MAD, 6 runs (92 atoms): 1,781 to 1,910 s each on 4 vCPUs (AMD EPYC).", "r²SCAN relaxation of the glass in the DFT code, 6 runs (92 atoms): 167 to 620 s each on 16 vCPUs (AMD EPYC).", "levels of the glass in the DFT code, once with HSE06 and twice with dielectric-dependent PBE0, 6 runs (92 atoms): 241 to 458 s each on 16 vCPUs (AMD EPYC, Intel Xeon).", "melt and quench of the insulator on the channel with PET-MAD, 10 runs (274 atoms): 964 to 1,993 s each on 16 vCPUs (AMD EPYC).", "r²SCAN relaxation of the stack in the DFT code, 10 runs (364 atoms): 532 to 1,155 s each on 16 vCPUs (AMD EPYC, Intel Xeon)."]}